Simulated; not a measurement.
{"formula": "SrTe", "space_group": "Fm-3m", "property": "the elastic constants, and the bulk, shear and Young's moduli", "method": {"name": "small strains, starting from the crystal as relaxed in r²SCAN", "program": "our DFT code", "run_in": "r²SCAN", "as_run": ["Our DFT code strained the relaxed crystal, in r²SCAN."], "in_general": "The cell is strained slightly along each independent direction, its atoms are relaxed, and the elastic constants are read from the stresses, in the ground state's own method and magnetic order. The moduli are Hill's means for a dense polycrystal at 0 K. They say how a perfect crystal gives at first, and nothing of when it yields or breaks. Our DFT code, VASP or ABINIT gives the forces and stresses, and our own scripts fit the constants to them. Outside our DFT code they also relax the atoms, and they correct VASP's stress for its cutoff."}, "notes": ["Our DFT code strained the relaxed crystal, in r²SCAN."], "structure": {"cell": {"a": 6.706}, "sites": [["Sr", "4a", 0, 0, 0], ["Te", "4b", 0.5, 0.5, 0.5]], "relaxed_in": "r²SCAN", "starting_structure": "a calculated one from the Materials Project"}, "values": {"bulk_modulus_in_GPa": 35, "shear_modulus_in_GPa": 22, "Young's_modulus_in_GPa": 56}, "notes_on_the_results": {"notes": ["Elastic constants in GPa (atoms relaxed under strains of about 1%): C₁₁ = 82.6, C₁₂ = 11.2, C₄₄ = 16.4.", "A polycrystal, by Hill's mean: bulk modulus 35.0 GPa, shear modulus 22.5 GPa, Young's modulus 55.6 GPa, Poisson's ratio 0.24."]}, "run_times": {"this_calculation": ["Our DFT code, r²SCAN relaxation in a fixed cell for the elastic constants, 2 runs (2 atoms, 6×6×6 k-mesh, 1 step): 4 to 5 s each on 4 vCPUs (Intel Xeon)."]}}